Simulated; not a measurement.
{"formula": "Cs3SrCu2(SCN)7", "space_group": "I-42m", "property": "Bader charges", "method": {"name": "r²SCAN, with Bader's analysis of the density", "program": "our DFT code", "known_error": "In our tests on over 100 crystals, our DFT code's and VASP's mean charges of an element differed by 0.01 e in the median, and by about 0.3 e at most, in perchlorates, where our DFT code's match a calculation with all the electrons."}, "notes": ["Sites are numbered by element in the order of the structure's list, and are given only where an element's atoms differ by 0.05 e or more.", "A Bader charge is not an oxidation state: in a salt it's usually smaller, and in an alloy it also counts how the atoms share the space.", "Our own script averages the atoms' charges, and gives any maximum of the density on a bond between two like atoms of a non-metal or metalloid to those atoms.", "The remaining notes are on the crystal's structure and ground state.", "r²SCAN puts Cu's and Ag's filled d levels too high, so such a compound's gap is typically 0.6 to 1.1 eV too narrow, and can close."], "values": {"mean_charges_e": {"Cs": 0.89, "Sr": 1.71, "Cu": 0.55, "C": 0.54, "N": -1.4, "S": 0.08}, "charges_of_unlike_sites_e": {"N1": -1.35, "N2": -1.41, "N3": -1.41}, "mean_basin_volumes_Å3": {"Cs": 38.3, "Sr": 17.2, "Cu": 14.3, "C": 11.1, "N": 20.9, "S": 28.3}}, "structure": {"cell": {"a": 10.842, "c": 19.944}, "sites": [["Cs", "4c", 0, 0.5, 0], ["Cs", "8i", 0.2356, 0.2356, 0.2014], ["Sr", "4e", 0, 0, 0.4046], ["Cu", "8i", 0.1465, 0.1465, 0.9026], ["C", "4e", 0, 0, 0.2069], ["C", "8i", 0.2107, 0.2107, 0.5041], ["C", "16j", 0.0748, 0.316, 0.355], ["N", "4e", 0, 0, 0.2656], ["N", "8i", 0.1346, 0.1346, 0.4988], ["N", "16j", 0.0021, 0.2365, 0.3605], ["S", "4e", 0, 0, 0.1238], ["S", "8i", 0.1828, 0.1828, 0.0145], ["S", "16j", 0.0726, 0.3235, 0.848]], "relaxed_in": "r²SCAN", "starting_structure": "a calculated one from the Materials Project"}, "ground_state": {"method": "r²SCAN", "program": "our DFT code", "energy_above_hull_meV_per_atom": 147, "magnetic_order": "none"}, "run_times": {"this_property": ["Our DFT code, r²SCAN single point with Bader charges (54 atoms, 32 k-points): 41 s on 16 vCPUs (AMD EPYC)."]}}